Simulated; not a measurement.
{"formula": "HoRh", "space_group": "Pm-3m", "property": "relaxed structure and ground state", "method": {"name": "PBEsol", "program": "VASP 6.6.1", "in_general": "The crystal is relaxed with density functional theory in VASP, a plane-wave PAW code, using PBEsol, a GGA functional, with spin. DFT starts from a learned potential's guess (PET-MAD or PET-OMat) where that lies near the starting structure, and from the starting structure too where the guess goes far. A few collinear magnetic orders are tried wherever a moment survives, and the relaxation keeps the starting symmetry unless such an order lowers it. All this is at 0 K, for perfectly ordered crystals, without zero-point energy, spin–orbit coupling, a Hubbard U or long-range dispersion forces. VASP gives the energies, forces and stresses, and our own optimiser moves the atoms and the cell, with the stress corrected for the finite cutoff.", "caveats": ["Holding 4f in the core can leave false steps in formation energy against La and Lu, which keep it in the valence. We haven't measured them in PBEsol. A frozen 4f shell overstates the lanthanides' contraction. In our r²SCAN tests against measured cells, insulators' volumes were typically 2% too large with Pr or Nd and 1 to 2% too small with Dy to Tm, against 0.5% too large with Y, La or Lu.", "Our PAW files hold the 4f electrons of Ho in the core, as those of a trivalent ion, so its 4f moments and levels are left out unless a method treats that shell by name."]}, "notes": ["Ho is calculated as trivalent, with its 4f electrons held in the core, so their moment and levels are left out.", "Holding 4f in the core can leave false steps in formation energy against La and Lu, which keep it in the valence. We haven't measured them in PBEsol. A frozen 4f shell overstates the lanthanides' contraction. In our r²SCAN tests against measured cells, insulators' volumes were typically 2% too large with Pr or Nd and 1 to 2% too small with Dy to Tm, against 0.5% too large with Y, La or Lu."], "structure": {"cell": {"a": 3.356}, "sites": [["Ho", "1a", 0, 0, 0], ["Rh", "1b", 0.5, 0.5, 0.5]], "relaxed_in": "PBEsol", "starting_structure": "a measured one from the Crystallography Open Database", "before_relaxation": {"space_group": "Pm-3m", "cell": {"a": 3.377}, "sites": [["Ho", "1a", 0, 0, 0], ["Rh", "1b", 0.5, 0.5, 0.5]]}}, "values": {"volume_Å3_per_atom": 18.9, "density_g_per_cm3": 11.77, "formation_energy_eV_per_atom": -0.868, "band_gap_eV": 0.0, "magnetic_order_without_4f_moments": "none"}, "measured": ["Measured at an unlisted temperature: a = 3.377 Å (Chamard-Bois et al., Solid State Communications 10, 685, 1972; COD 1523385). The relaxed volume is 1.9% smaller."], "notes_on_the_results": {"notes": ["Relaxed HoRh: space group Pm-3m, 2 atoms in the primitive cell, 18.90 Å³ per atom, 11.77 g/cm³", "Neighbours: Ho has 8 Rh at 2.91 Å and 6 Ho at 3.36 Å. Rh has 8 Ho at 2.91 Å and 6 Rh at 3.36 Å.", "Formation energy: −0.868 eV per atom, from hcp Ho (space group P6_3/mmc) and fcc Rh (space group Fm-3m).", "Magnetism: no moments. No lower state came from starting with parallel spins. Ho's 4f moment is left out, since its 4f electrons are held in the core.", "Band gap (PBEsol): none, so it is a metal. The density of states at the Fermi level, averaged over about 0.1 eV, is 0.44 per eV per atom."]}, "run_times": {"this_calculation": ["VASP, PBEsol single point, 3 runs (2 atoms, light settings): from 9 s (11×11×11 k-mesh) to 19 s (108 k-points, spin-polarised) on 16 vCPUs, summing to 40 s.", "The learned potential PET-OMat, finite-difference Hessian to precondition DFT's relaxation, 2 runs (2 atoms): 7 to 9 s each on 4 vCPUs (AMD EPYC).", "VASP, PBEsol relaxation, 2 runs (2 atoms, 3 steps): 37 s (2,916 k-points) and 53 s (1,372 k-points) on 16 vCPUs (AMD EPYC).", "VASP, PBEsol single point with band energies (2 atoms, 1,372 k-points, bands at 118 k-points): 15 s on 16 vCPUs (Intel Xeon).", "Together these used 40 vCPU-minutes."]}}